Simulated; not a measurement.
{"formula": "BeP2N4", "space_group": "R-3", "property": "electronic permittivity and Born charges", "method": {"name": "HSE06 perturbation theory, with the ions held, on the structure from r²SCAN", "program": "dft", "known_error": "In our tests of HSE06 on 19 crystals without moments, the electronic permittivity was typically 2% from the measured one, and at worst 35% too low."}, "notes": ["The indices and the reflectance, at normal incidence, hold well below the gap and above the vibrations, and the polarisability is by Clausius and Mossotti's relation. A single permittivity is a mean over directions, and the single index and the reflectance follow from the mean electronic permittivity. The principal indices are listed lowest first, and the birefringence is their spread.", "Tensors have x along a and y in the plane of a and b, and a Born tensor is that of the atom at its site's listed position, with a row for each direction of the field. An element's sites are numbered in the structure's order.", "The structure's stability wasn't tested in HSE06.", "The remaining notes are on the crystal's structure and ground state.", "The gap in r²SCAN is typically 20 to 30% too narrow, by our tests."], "structure": {"cell": {"a": 12.703, "c": 8.348}, "sites": [["Be", "18f", 0.018, 0.2116, 0.2498], ["P", "18f", 0.0133, 0.2094, 0.9172], ["P", "18f", 0.0184, 0.2127, 0.5828], ["N", "18f", 0.0009, 0.6631, 0.7507], ["N", "18f", 0.0803, 0.2042, 0.7515], ["N", "18f", 0.0893, 0.2114, 0.0748], ["N", "18f", 0.0943, 0.2125, 0.4253]], "relaxed_in": "r²SCAN", "starting_structure": "a calculated one from the Materials Project"}, "values": {"electronic_permittivity": 4.12, "refractive_index": 2.03, "principal_refractive_indices": [2.021, 2.021, 2.045], "birefringence": 0.024, "reflectance_below_the_gap": 0.115, "electronic_polarisability_Å3_per_formula_unit": 7.88, "electronic_permittivity_tensor": [[4.08, 0, 0], [0, 4.08, 0], [0, 0, 4.18]], "born_charges_e": [{"site": "Be", "mean": 1.92, "tensor": [[1.8, 0.08, 0.07], [0.07, 2.03, -0.02], [0.01, -0.01, 1.92]]}, {"site": "P1", "mean": 3.97, "tensor": [[4.1, -0.03, 0.44], [0.44, 3.82, -0.08], [-0.41, -0.27, 3.99]]}, {"site": "P2", "mean": 3.97, "tensor": [[3.67, 0.43, -0.6], [0.06, 4.23, 0.08], [0.36, 0.28, 4.0]]}, {"site": "N1", "mean": -2.47, "tensor": [[-3.09, -0.36, -0.03], [-0.49, -2.76, 0.02], [0.03, -0.14, -1.57]]}, {"site": "N2", "mean": -2.43, "tensor": [[-2.51, -0.04, 0.1], [0.08, -1.48, 0.09], [0.03, 0.02, -3.31]]}, {"site": "N3", "mean": -2.48, "tensor": [[-3.44, 0.1, -0.56], [-0.07, -1.49, -0.14], [-0.49, 0.08, -2.51]]}, {"site": "N4", "mean": -2.46, "tensor": [[-3.41, 0.12, 0.54], [0.21, -1.47, 0.06], [0.49, -0.12, -2.52]]}]}, "ground_state": {"method": "r²SCAN", "program": "dft", "energy_above_hull_meV_per_atom": 0, "magnetic_order": "none"}, "run_times": {"this_property": ["HSE06 single point (42 atoms, 2×2×2 k-mesh): 13 s on 16 vCPUs (AMD EPYC).", "HSE06 DFPT permittivity and Born charges with their ground state (42 atoms, 2×2×2 k-mesh, further k-points of its own for the field's response): 59 s on 16 vCPUs (AMD EPYC).", "Together these used 19 vCPU-minutes."]}}